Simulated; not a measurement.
{"property": "XPS core-level shifts at a defect", "host": "silicon", "formula": "Si", "space_group": "Fd-3m", "defect": "Ge on a site of Si next to an interstitial Na", "symbol": "Ge_Si–Na_i(+1)", "charge": 1, "series": ["Core-level shifts of Ge in silicon", "Core-level shifts of Na in silicon", "Core-level shifts of the host's atoms around a guest on a site of Si next to an interstitial Na in silicon"], "method": "Every value is calculated by DFT, and not measured, in the plane-wave PAW program VASP 6.6.1. The cell has 216 sites, on a lattice from r²SCAN in our DFT code, with one mean-value k-point, a cutoff of 410 eV, a finer grid for the density than usual and the PAW files Ge_d_GW, Na_pv and Si_GW. The start is the lowest state of this charge in an earlier search of many sites, shapes and spins, in r²SCAN and HSE06. Its relaxation is in the meta-GGA r²SCAN, as a closed shell. That state's bonds, charges and core levels are used to choose at most three atoms, within 5.5 Å of the defect. On that structure, r²SCAN, the screened hybrid HSE06 and the GGA PBEsol give each one's binding energy as the difference of two total energies (ΔSCF), without and with a whole core hole. Its electron leaves the cell, the valence electrons relax, and the atoms and the other core electrons are held. The hole has no spin, and there is no spin–orbit coupling. Such an energy holds a constant of the PAW file, so only its shift is given, from a reference in the same supercell. Our own code aligns each cell with the perfect one by its far atoms' core levels, and takes out the potential of a charged defect's images, as Kumagai and Oba's point charges (Phys. Rev. B 89, 195205) in the crystal's calculated static permittivity. The warm-ups start from neutral atoms' density, which in a charged cell draws a harmless warning from VASP's mixer (BRMIX).", "definitions": "A positive shift is to a higher binding energy. It's that between two peaks of one sample, with one Fermi level, in the limit of few defects. A defect that moves the Fermi level also moves all the peaks together, which isn't counted. A charged defect's own potential is counted, with no screening by free carriers or by a nearby defect of the other sign. The initial-state part is from the Kohn–Sham core level in the ground state, and the screening part is the rest, which is negative where the electrons screen the hole better than at the reference. The final state is the one that an SCF with a closed shell reached, and there are no satellites, widths or intensities. Few atoms lie beside a dilute defect, so a shift doesn't show that its peak could be seen. A small v is a vacancy.", "lab_check": "This method missed its lab check, whose mark was a mean miss of 25%. On 36 shifts of a host's atom with one or two known bonds changed, r²SCAN's mean miss was 0.63 eV, or 56% of the measured shifts' mean size (59% in HSE06 and 52% in PBEsol). Of the 34 that were measured at 0.3 eV or more, it gave 33 the right sign and 1 almost no shift, but it gave the smaller shift of Si–H in silicon the wrong sign. All are lines of O, C, Si, Ge or As, so no metal's line was checked, and none was measured at a lone defect in a bulk crystal. They are of the same bond at a surface, at an interface or in a film, where its strain, screening and charge differ. Our shift was too large in 13 of the 14 where our defect was charged (mostly O–H), and too small in 15 of the 22 where it was neutral. On 6 shifts between two forms of a guest, mostly in heavily doped or implanted samples, r²SCAN's mean miss was 2.55 eV (89%), with every sign right. Most of that miss is from two shifts in SiO₂ between forms of opposite charge, which it made about 2.5 times too large.", "known_error": "In our tests in r²SCAN, a cell about twice as large moved 35 shifts at 16 charged defects by a mean 0.02 eV (1.5% of their mean size) and at most 0.08, and 12 shifts at 6 neutral ones by a mean 0.04 eV (6%) and at most 0.15, at a deep defect in silicon. A cutoff of 600 eV with harder PAW files for the light elements moved 20 shifts by a mean 0.01 eV (0.7%). Like atoms' core levels in the perfect cells differ by up to 0.04 eV, and mostly by under 0.01, so a shift of under 0.1 eV means little. Searching 61 defects again, with three times the random moves, found a lower state at 7 of their 183 stable charges (4%).", "notes": ["With one k-point, atoms that should be alike beside a deep defect in silicon can differ in their places and shifts, and the most shifted of them is the one given. ", "In our tests on a few gas molecules, the frozen core of this PAW file for Si made Si 2p shifts about 10% larger than all-electron ΔSCF's in PySCF with bonds to F or Cl, and about 20% with bonds to O."], "lines": [{"line": "Ge 2p", "atom": "Ge1", "which": "the defect's own Ge", "neighbours_in_r²SCAN": "4 Si at 2.35 to 2.48 Å and 1 Na at 2.51 Å", "against": "the line of Ge_Si(0) in the same crystal", "shift_eV": {"r²SCAN": 0.5, "HSE06": 0.52, "PBEsol": 0.47}, "agreement_between_methods": "The three methods agree on the sign. They span 0.05 eV, or 10% of their mean size.", "parts_in_r²SCAN_eV": {"initial_state": 0.54, "screening": -0.04}, "alignment_and_images_included_in_r²SCAN_eV": 0.24, "reference_sites_in_r²SCAN": [{"neighbours": "4 Si at 2.39 to 2.40 Å"}]}, {"line": "Na 1s", "atom": "Na2", "which": "the defect's own Na", "neighbours_in_r²SCAN": "1 Ge at 2.51 Å and 9 Si at 2.51 to 2.79 Å", "against": "the line of Na_i(+1) in the same crystal", "shift_eV": {"r²SCAN": 0.03, "HSE06": 0.02, "PBEsol": 0.02}, "agreement_between_methods": "The three methods agree that it's within 0.1 eV of zero. They span 0.01 eV.", "parts_in_r²SCAN_eV": {"initial_state": 0.0, "screening": 0.03}, "alignment_and_images_included_in_r²SCAN_eV": -0.01, "reference_sites_in_r²SCAN": [{"neighbours": "10 Si at 2.50 to 2.78 Å"}]}, {"line": "Si 2p", "atom": "Si4", "which": "the Si whose bonds the defect changes most, or one of several such, which is on or near a site of its own, 2.5 Å from the nearest part of the defect", "neighbours_in_r²SCAN": "3 Si at 2.35 to 2.43 Å, 1 Ge at 2.48 Å and 1 Na at 2.79 Å", "against": "the line of Si in the perfect crystal", "shift_eV": {"r²SCAN": 0.4, "HSE06": 0.41, "PBEsol": 0.38}, "agreement_between_methods": "The three methods agree on the sign. They span 0.03 eV, or 8% of their mean size.", "parts_in_r²SCAN_eV": {"initial_state": 0.47, "screening": -0.07}, "alignment_and_images_included_in_r²SCAN_eV": 0.23, "reference_sites_in_r²SCAN": [{"neighbours": "4 Si at 2.36 Å"}]}], "structure_in_r²SCAN": {"shape": "One Ge lies on a 4-fold site of Si, with 4 Si at 2.35 to 2.48 Å and 1 Na at 2.51 Å. One Na lies between the sites, with 1 Ge at 2.51 Å and 9 Si at 2.51 to 2.79 Å. Those two atoms are 2.51 Å apart.", "largest_force_eV_per_Å": 0.02, "triplet_above_the_closed_shell_at_this_structure_and_k_point_eV": 1.07, "nearest_and_most_shifted_atoms": {"columns": "atom, x, y and z (Å from the defect's middle), and initial-state shift (eV; Ge 2p, Na 1s and Si 2p) from its own site in the perfect crystal, or for one of the defect's own atoms from its reference", "rows": ["Ge1 -0.725 -0.725 -0.724 +0.54", "Na2 0.725 0.725 0.724 +0.00", "Si3 -2.083 -2.083 -2.081 +0.37", "Si4 -2.067 0.751 0.753 +0.47", "Si5 0.751 -2.067 0.754 +0.47", "Si6 0.754 0.754 -2.066 +0.47", "Si7 -0.713 2.181 2.182 +0.55", "Si8 2.181 -0.714 2.182 +0.55", "Si9 2.183 2.183 -0.714 +0.55", "Si10 0.732 3.509 0.731 +0.44", "Si11 3.509 0.731 0.731 +0.44", "Si12 0.730 0.730 3.510 +0.44", "Si13 -3.384 -0.627 -3.382 +0.22", "Si14 -0.627 -3.384 -3.382 +0.22", "Si15 -3.384 -3.384 -0.624 +0.22", "Si16 -3.378 2.109 -0.639 +0.24"]}, "references": {"Ge_Si(0)": "One Ge lies on a 4-fold site of Si, with 4 Si at 2.39 to 2.40 Å.", "Na_i(+1)": "One Na lies between the sites, with 10 Si at 2.50 to 2.78 Å."}, "primitive_cell_Å": ["0.0000 2.7221 -2.7221", "-2.7221 -2.7221 0.0000", "0.0000 2.7221 2.7221"], "supercell_matrix": [[-3, -6, -3], [-3, 0, 3], [-3, 0, -3]], "nearest_image_Å": 16.3}, "run_times": ["r²SCAN relaxation in VASP, with core levels and a triplet's single point, 3 runs (216 to 217 atoms): 739 to 1,239 s each on 16 vCPUs (AMD EPYC).", "r²SCAN relaxation of the perfect cell in VASP, with core levels (216 atoms): 643 s on 16 vCPUs (AMD EPYC).", "r²SCAN single point in VASP, and its Bader charges in critic2 (216 atoms): 1,472 s on 16 vCPUs (AMD EPYC).", "r²SCAN single points without a core hole and with each, in VASP, from a semilocal warm-up, 4 runs (216 to 217 atoms): 578 to 1,599 s each on 16 vCPUs (AMD EPYC, Intel Xeon).", "HSE06 single point without a core hole, in VASP, from a semilocal warm-up, 4 runs (216 to 217 atoms): 1,165 to 1,424 s each on 16 vCPUs (AMD EPYC, Intel Xeon).", "HSE06 single point with a core hole, in VASP, from a semilocal warm-up, 6 runs (216 to 217 atoms): 1,073 to 2,032 s each on 16 vCPUs (AMD EPYC, Intel Xeon).", "PBEsol single points without a core hole and with each, in VASP, from a semilocal warm-up, 4 runs (216 to 217 atoms): 422 to 806 s each on 16 vCPUs (AMD EPYC, Intel Xeon).", "PBEsol single point without a core hole, in VASP, from a semilocal warm-up (216 atoms): 143 s on 16 vCPUs (Intel Xeon)."]}